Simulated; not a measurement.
{"formula": "Na2HfSi2O7", "space_group": "P-1", "property": "point defect", "of": {"defect": "Al on Si's site", "site": ["Si", "2i", 0.2737, 0.8516, 0.8549]}, "method": {"name": "HSE06 supercell at one k-point, with the atoms held where r²SCAN left them after a search in PBEsol, and corrected for its size", "program": "VASP 6.6.1, with our DFT code for the band gap and the permittivities, and pydefect 0.10.1 for the correction", "known_error": "Only two deep acceptors' levels were checked, which were 0.06 and 0.13 eV deeper than measured; it binds localised holes less deeply than our study in r²SCAN, by up to 2 eV in the widest gaps."}, "notes": ["VASP then ran HSE06 on four of the defect's structures and on the perfect cell, with the atoms held. Those are the states that were stable in r²SCAN or might become so, and the hybrid hasn't tested any other charge. The valence-band top is the perfect cell's highest level, moved by r²SCAN's step from its k-point to the true top, and the gap of 6.5 eV is HSE06's by our DFT code. These values leave out spin–orbit coupling, which hardly changes the ground state's gap.", "Only the nearest neighbours are listed, so longer bonds may be left out.", "The remaining notes are on the crystal's structure and ground state.", "The gap in r²SCAN is typically 20 to 30% too narrow, by our tests."], "caution": "Some of these results are doubtful; see the notes after them.", "structure": {"cell": {"a": 5.43, "b": 6.558, "c": 8.839, "alpha": 70.98, "beta": 87.72, "gamma": 86.04}, "sites": [["Na", "2i", 0.2399, 0.3875, 0.1057], ["Na", "2i", 0.2604, 0.1539, 0.5072], ["Hf", "2i", 0.2783, 0.7925, 0.2725], ["Si", "2i", 0.1867, 0.5606, 0.6643], ["Si", "2i", 0.2737, 0.8516, 0.8549], ["O", "2i", 0.0363, 0.0092, 0.7863], ["O", "2i", 0.0978, 0.5062, 0.326], ["O", "2i", 0.2196, 0.6139, 0.8348], ["O", "2i", 0.2167, 0.7804, 0.5138], ["O", "2i", 0.3218, 0.7849, 0.0438], ["O", "2i", 0.3879, 0.3713, 0.6627], ["O", "2i", 0.4738, 0.0701, 0.2463]], "relaxed_in": "r²SCAN", "starting_structure": "a calculated one from the Materials Cloud three-dimensional crystals database, as copied in the data set Massive Atomic Diversity"}, "values": {"host_band_gap_eV": 6.48, "stable_charges": null, "transition_levels": [{"charges": "+2/0", "above_valence_band_eV": null, "below_conduction_band_eV": null}, {"charges": "0/-1", "above_valence_band_eV": 0.99, "below_conduction_band_eV": 5.49}]}, "ground_state": {"method": "r²SCAN", "program": "our DFT code", "energy_above_hull_meV_per_atom": 0, "magnetic_order": "none"}, "notes_on_the_results": {"notes": ["Charges from +3 to −1 were calculated, in a supercell of 96 atoms whose images lie 10.6 Å apart. There, at one mean-value k-point, away from Γ, VASP relaxed 15 defect structures with PBEsol, and then, with r²SCAN, the best at each charge that the defect held. A relaxation stops, often at its first step in the second functional, once it is predicted to gain under 4 meV more in the first or 8 meV in the second, and that gain is counted. One that runs out of steps may have up to 50 meV left. The size correction (after Kumagai and Oba) uses a static permittivity of 8.0 to 12.0 by axis. Of two sites it is on the one that is lowest at a charge of −1, by 0.04 eV in PBEsol. Its other charges were started only there, and on another site its levels may differ.", "The study in r²SCAN has these doubts. The closed shell at a charge of +1 came out unstable beside a stable open one, from whose structure it wasn't started. So a lower form or spin of it may have been missed, and its energy and levels aren't settled. By this method a hole also traps itself in the perfect crystal, by 1.02 eV, so no more than the rest of its depth binds it to the defect. The hybrid ran only on its structures, so a level beside a charge of +1 isn't settled here either.", "As the Fermi level rises through the gap, the defect's charge seems to go from +2 to 0, then −1. (+2/0) isn't settled, and came out 0.70 eV above the valence-band top and 5.78 eV below the conduction-band bottom. It takes more than one electron at once (negative U), and there the charge +1 lies 0.59 eV higher. (0/−1) lies 0.99 eV above the valence-band top and 5.49 eV below the conduction-band bottom.", "Counting from the valence-band top, the study from r²SCAN's energies, in the same gap, has (+2/0) unsettled at 0.18 eV; (0/−1) at 1.76 eV. That study's energy at a charge of 0 isn't plain r²SCAN's, whose self-interaction tends to spread a carrier. The trapped hole's energy is taken from its orbital, as calculated in the same structure without that carrier. Not all of that study's levels are settled.", "At a charge of −1, it has 4 O at 1.71 to 1.78 Å, where Si had 4 O at 1.60 to 1.67 Å. At a charge of 0, with one unpaired electron and 80% of the atoms' spin on one O, it has 4 O at 1.70 to 1.78 Å, where Si had 4 O at 1.60 to 1.67 Å. At a charge of +2, with one unpaired electron and 95% of the atoms' spin on two O, it has 5 O at 1.70 to 2.02 Å, where Si had 4 O at 1.60 to 1.67 Å, and lies 1.1 Å off the site, and one O atom has moved 1.8 Å off its site, and two O have formed a bond of 1.37 Å.", "At a charge of +2, HSE06 leaves a force of 1.2 eV/Å, net of any in the perfect cell, on an atom, so that state might gain up to some tenths of an eV by relaxing. With self-interaction taken out, the study in r²SCAN traps a hole 1.76 eV from the valence-band top, at a charge of 0. Methods can differ by half an eV or more on such a carrier, even on one structure.", "HSE06 often makes so wide a gap too narrow, by a few tenths of an eV or, in the widest, by over 2 eV, so levels may lie further from one edge or both than is given, and one just inside the true gap may be missed."]}, "run_times": {"this_property": ["Our DFT code, r²SCAN single point (24 atoms, 45 k-points): 7 s on 16 vCPUs (AMD EPYC).", "Our DFT code, HSE06 single point (24 atoms, 18 k-points): 53 s on 16 vCPUs (AMD EPYC).", "Our DFT code, r²SCAN single point with band energies (24 atoms, 72 k-points, bands at 4 k-points): 9 s on 16 vCPUs (AMD EPYC).", "Our DFT code, r²SCAN DFPT Γ-point phonons, permittivity and Born charges with their ground state (24 atoms, 45 k-points, further k-points of its own for the field's response): 70 s on 16 vCPUs (AMD EPYC).", "pydefect, finite-size charge corrections, 26 runs: 2 to 4 s each on 4 vCPUs, summing to 61 s.", "Its runs, timed or not, include those on the perfect crystal, and the semilocal search for the defect's structures."]}}